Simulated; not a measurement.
{"formula": "Na2U2SiO8F2", "space_group": "I4_1/amd", "property": "lattice thermal conductivity", "of": {"temperature_K": 300}, "method": {"name": "the phonons' Boltzmann equation with three-phonon, four-phonon and isotope scattering, and wave-like tunnelling between branches, on forces from r²SCAN", "program": "The DFT code, phono3py 4.13 and FourPhonon 1.3, with our own scripts for the force constants", "known_error": "In our tests near 300 K, some in PBEsol, crystals that were too anharmonic for this method or had imaginary modes came out at 0.3 to 4 times the measured value."}, "notes": ["An element's sites are numbered in the order in which the structure lists them.", "Wavevectors q are in the reciprocal axes of the conventional cell.", "The vibrations are calculated without spin–orbit coupling, which can shift them with such heavy atoms.", "The remaining notes are on the crystal's structure and ground state.", "Where empty 5f levels set the gap, that in r²SCAN can be far narrower than a hybrid functional's, and we haven't tested it against measurement.", "With spin–orbit coupling a gap in r²SCAN is usually too narrow, so it needn't be nearer the real one than the gap without."], "caution": "Some of these results are doubtful; see the notes after them.", "values": {"conductivity_W_per_m_K": null}, "structure": {"origin_choice": 2, "cell": {"a": 6.96, "c": 18.433}, "sites": [["Na", "8c", 0, 0, 0], ["U", "8e", 0, 0.25, 0.2014], ["Si", "4b", 0, 0.25, 0.375], ["O", "16h", 0, 0.0108, 0.7971], ["O", "16h", 0, 0.0732, 0.4324], ["F", "8e", 0, 0.25, 0.0815]], "relaxed_in": "r²SCAN", "starting_structure": "a measured one from the Crystallography Open Database"}, "ground_state": {"method": "r²SCAN", "program": "dft", "energy_above_hull_meV_per_atom": 0, "magnetic_order": "none"}, "notes_on_the_results": {"notes": ["The conductivity isn't settled, since the calculation gives its phonons a mean width of 9.7% of their frequencies, which is too wide for the method, whose limit is 8%. That width may be the method's error, since the crystal has stiff bonds, with phonons up to 1056 cm⁻¹, and where such bonds swing, as in a molecular ion, this method can overstate four-phonon scattering. Without four-phonon scattering, whose calculated rates are unsure once they are so high, the mean width would be 5.5%. The fitted force constants give no imaginary phonon.", "The solution itself came to 1.07 W/(m K), as a mean over directions. That and the figures below may be far off, and count as no values. In our tests, crystals that were too anharmonic mostly came out at 0.4 to 0.9 times their measured conductivities, but CuI at 4 times. The force constants were fitted to the forces in 48 randomly displaced supercells, with Born charges found by perturbation theory with r²SCAN.", "By direction, the solution came to 0.98 W/(m K) in the plane of a and b, and 1.26 along c.", "The heat capacity is 2.16 MJ/(m³ K). In displacements as large as classical thermal motion's, the cubic forces are 15% of the harmonic ones. The strongest bonds set that figure, which says little of a loosely held atom. Over all the modes, most of which carry little heat, the phonons' widths are on average 9.7% of their frequencies, and would be 5.5% without four-phonon scattering. Four-phonon collisions make 23% of the scattering of those that carry the heat.", "Half of the heat is carried by phonons below 62 cm⁻¹, and nine tenths below 593, in a spectrum that reaches 1056 and whose widest gap runs from 631 to 760. Half is carried by free paths of over 3.6 nm, in modes that hold 1.7% of the heat capacity. Half is carried by phonons that are faster than 2.0 km/s, and half by those that live longer than 1.9 ps. These medians follow whichever modes still carry the heat, so more scattering can raise them.", "By frequency, in steps of 100 cm⁻¹ from zero, the shares of the heat are 70, 10, 5, 2, 3, 0, 0, 2 and 4%, with 3% above 900. By branch, counted from the lowest at each wavevector, the first 6 carry 9, 24, 2, 14, 9 and 5%, and the other 84 together 37%.", "These are the 8 modes with the largest shares of the heat on this mesh of 150 wavevectors, each with its number of equivalent wavevectors, its frequency, speed and lifetime, and their joint share: branch 2 at q = (1/5, 0, 0), ×4, 22 cm⁻¹, 2.3 km/s, 15 ps, 6.6%; branch 2 at q = (1/5, 0, 1/3), ×8, 30 cm⁻¹, 2.3 km/s, 7.5 ps, 5.3%; branch 4 at q = (1/5, 0, 1/3), ×8, 49 cm⁻¹, 3.2 km/s, 3.0 ps, 4.1%; branch 1 at q = (0, 0, 1/3), ×2, 13 cm⁻¹, 2.2 km/s, 37 ps, 3.9%; branch 2 at q = (0, 0, 1/3), ×2, 13 cm⁻¹, 2.2 km/s, 37 ps, 3.9%; branch 4 at q = (0, 0, 1/3), ×2, 32 cm⁻¹, 5.2 km/s, 6.2 ps, 3.6%; branch 4 at q = (1/5, 0, 0), ×4, 42 cm⁻¹, 2.7 km/s, 4.0 ps, 2.5%; branch 2 at q = (1/5, 1/5, 1/3), ×8, 40 cm⁻¹, 1.7 km/s, 5.3 ps, 1.8%. The modes nearest Γ also stand for the longer waves that the mesh misses, so their shares, and those of the lowest frequencies, depend on the mesh. The four-phonon rates are sampled at random, so the lifetime and share of a mode that is scattered mostly that way can be far off.", "It would be 28% higher without four-phonon scattering, the same with one isotope of each element, and the same by relaxation times. Tunnelling between modes gives 41% of it, or 0.43 W/(m K), which is left out of the shares of the heat above. Our own correction for the longest sound waves, which phono3py's mesh samples poorly, gives 6% of the conductivity. In grains of 100 nm, whose walls scatter every phonon, it is 1.01 W/(m K), or 94% as much. That includes 0.44 W/(m K) of tunnelling, which was calculated again with the walls' scattering added to the modes' widths. Of the heat in those grains, tunnelling aside, half is carried below 65 cm⁻¹ and nine tenths below 769, and the lowest three branches carry 30%. With tunnelling, the conductivity within such a grain is 0.94 W/(m K) along a, 0.94 along b and 1.14 along c. Tunnelling isn't calculated again for the mean values without four-phonon scattering and with one isotope of each element, but is held at 0.43 W/(m K).", "By the fitted force constants, the lowest optical mode at Γ is 11 cm⁻¹, moving the atoms mostly perpendicular to c, with 95% of its kinetic energy on O (58% on O2 and 38% on O1); and the lowest mode of the waves that double the cell, at q = (1/2, 0, 1/2), is 25 cm⁻¹, moving the atoms mostly perpendicular to c, with 64% of its kinetic energy on U and 29% on O (16% on O2 and 13% on O1). Under 40 cm⁻¹ the fit can be off by tens of cm⁻¹, and can hide a weak instability. A mode can be low because its atoms are heavy, so these shares needn't show which atom is held most loosely.", "At 300 K its phonons are strongly damped. Heat then also shifts their frequencies, which is left out, and can change the value by a third or more. The widths and the four-phonon share may be too high, and the conductivity too low, since the crystal has stiff bonds, with phonons up to 1056 cm⁻¹, and where such bonds swing, as in a molecular ion, this method can overstate four-phonon scattering.", "In its harmonic spectrum, by frozen waves, a mode at Γ or on the zone's boundary is too soft, beside the calculation's noise, to be sure of its frequency or that it's real."]}, "run_times": {"this_property": ["Drawing of randomly displaced supercells: 3 s on 4 vCPUs (AMD EPYC).", "r²SCAN single point, 52 runs: from 13 s (90 atoms, 4 k-points) to 63 s (150 atoms, 2 k-points) on 16 vCPUs, summing to 22 min.", "r²SCAN DFPT permittivity and Born charges with their ground state (30 atoms, 32 k-points, 32-point k-mesh for the field's response in a reduced basis): 4.7 min on 16 vCPUs (AMD EPYC).", "phono3py and FourPhonon, phonon Boltzmann transport with three-phonon scattering and randomly sampled four-phonon processes, after a fit of force constants to given forces (30 atoms, 150 three-phonon q-points): 3.7 min on 16 vCPUs (AMD EPYC).", "Together these used 8.1 vCPU-hours."]}}